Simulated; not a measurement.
{"formula": "Na3LiHf2O6", "space_group": "C2/m", "property": "band gap", "method": {"name": "HSE06, without phonons or spin–orbit coupling, but for the values that name the coupling", "program": "dft"}, "notes": ["The change that spin–orbit coupling makes to the gap is from HSE06 made self-consistent with it.", "Coordinates of k are in the reciprocal axes of the conventional cell."], "structure": {"cell": {"a": 5.485, "b": 9.483, "c": 5.713, "beta": 108.71}, "sites": [["Na", "2a", 0, 0, 0], ["Na", "4g", 0, 0.3431, 0], ["Li", "2d", 0, 0.5, 0.5], ["Hf", "4h", 0, 0.1675, 0.5], ["O", "4i", 0.2127, 0, 0.7097], ["O", "8j", 0.2491, 0.3211, 0.7096]], "relaxed_in": "r²SCAN", "starting_structure": "a calculated one from the Alexandria database"}, "values": {"band_gap_eV": 6.53, "gap_type": "indirect", "valence_top_at": "Γ", "conduction_bottom_at": "zone-boundary point k = (0, 1, 0)", "least_direct_gap_eV": 6.6, "least_direct_gap_at": "zone-boundary point k = (0, 1, 0)", "band_gap_with_spin_orbit_eV": 6.47, "least_direct_gap_with_spin_orbit_eV": 6.58}, "ground_state": {"method": "r²SCAN", "program": "dft", "energy_above_hull_meV_per_atom": 4, "band_gap_eV": 5.42, "band_gap_with_spin_orbit_eV": 5.38, "magnetic_order": "none"}, "notes_on_the_results": {"on_the_method": {"known_error": "In our tests on 19 crystals other than halides to which it gave over 6 eV, HSE06 missed the measured gap, mostly an edge of absorption, by 0.65 eV on average, and was usually too narrow."}}, "run_times": {"this_property": ["HSE06 single point with band energies, 2 runs (12 atoms): 9 s (3×3×3 k-mesh, bands at 1 k-point) and 16 s (36 k-points, bands at 3 k-points) on 16 vCPUs (Intel Xeon).", "HSE06+SOC single point with band energies (12 atoms, 3×3×3 k-mesh, bands at 1 k-point): 28 s on 16 vCPUs (AMD EPYC).", "Together these used 14 vCPU-minutes."]}}